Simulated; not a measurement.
{"formula": "Rb3AgMn2Br8", "space_group": "P-3m1", "property": "Bader charges", "method": {"name": "r²SCAN+U+rVV10 (U = 1.7 eV on Mn), with Bader's analysis of the density", "program": "our DFT code", "known_error": "In our tests on over 100 crystals, our DFT code's and VASP's mean charges of an element differed by 0.01 e in the median, and by about 0.3 e at most, in perchlorates, where our DFT code's match a calculation with all the electrons."}, "notes": ["A Bader charge is not an oxidation state: in a salt it's usually smaller, and in an alloy it also counts how the atoms share the space.", "Our own script averages the atoms' charges, and gives any maximum of the density on a bond between two like atoms of a non-metal or metalloid to those atoms.", "The remaining notes are on the crystal's structure and ground state.", "In our tests on five chlorides and bromides, the gap in r²SCAN with a U was up to 1.5 eV too narrow.", "r²SCAN+U+rVV10 can choose the wrong magnetic order, or give one to a crystal that really has none."], "values": {"mean_charges_e": {"Rb": 0.88, "Ag": 0.55, "Mn": 1.29, "Br": -0.72}, "mean_basin_volumes_Å3": {"Rb": 31.2, "Ag": 19.4, "Mn": 14.8, "Br": 42.2}}, "structure": {"cell": {"a": 7.588, "c": 9.651}, "sites": [["Rb", "1a", 0, 0, 0], ["Rb", "2d", "1/3", "2/3", 0.3959], ["Ag", "1b", 0, 0, 0.5], ["Mn", "2d", "1/3", "2/3", 0.8063], ["Br", "2d", "1/3", "2/3", 0.0587], ["Br", "6i", 0.1629, 0.8371, 0.6887]], "relaxed_in": "r²SCAN+U+rVV10 (U = 1.7 eV on Mn)", "starting_structure": "a calculated one from the Alexandria database"}, "ground_state": {"method": "r²SCAN+U+rVV10", "program": "our DFT code", "energy_above_hull_meV_per_atom": 64, "magnetic_order": "antiferromagnetic"}, "run_times": {"this_property": ["Our DFT code, r²SCAN+U+rVV10 single point with Bader charges (28 atoms, 72 k-points, spin-polarised): 2.8 min on 16 vCPUs (Intel Xeon)."]}}